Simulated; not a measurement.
{"formula": "Rb3Sr2PaO6", "space_group": "C2/m", "property": "effective masses", "method": {"name": "r²SCAN without spin–orbit coupling or phonons, as the bare bands' conductivity masses, averaged over each edge's carriers at 300 K", "program": "The DFT code and BoltzTraP2 26.3.1"}, "notes": ["A carrier's mass is the harmonic mean over directions.", "The distance to the next band is the least at one k-point, among the states within 0.1 eV of the edge.", "In reality an actinide's 5f bands are much changed by spin–orbit coupling and by correlation, which are left out, so the figures for any edge that is made of them are only a rough guide.", "Coordinates of k are in the reciprocal axes of the conventional cell.", "The remaining notes are on the crystal's structure and ground state.", "Few compounds of Pa have been made, so a missing competing phase is likelier than usual.", "Where empty 5f levels set the gap, that in r²SCAN can be far narrower than a hybrid functional's, and we haven't tested it against measurement.", "With spin–orbit coupling a gap in r²SCAN is usually too narrow, so it needn't be nearer the real one than the gap without."], "caution": "Some of these results are doubtful; see the notes after them.", "structure": {"cell": {"a": 6.362, "b": 11.004, "c": 6.841, "beta": 108.03}, "sites": [["Rb", "2a", 0, 0, 0], ["Rb", "4g", 0, 0.3295, 0], ["Sr", "4h", 0, 0.1665, 0.5], ["Pa", "2d", 0, 0.5, 0.5], ["O", "4i", 0.2688, 0, 0.6846], ["O", "8j", 0.2079, 0.3533, 0.6831]], "relaxed_in": "r²SCAN", "starting_structure": "a calculated one from the Alexandria database"}, "values": {"electron_mass_mₑ": 12, "electron_masses_by_direction_mₑ": {"at 9° from [101]": 10, "along b": 11, "at 4° from [10−1]": 20}, "electron_density_of_states_mass_mₑ": 13, "effective_density_of_conduction_states_at_300_K_per_cm3": 1.1e+21, "conduction_bottom_at": "near k = (0.21, 1, 0.38)", "distance_to_the_next_conduction_band_eV": 0.4, "hole_mass_mₑ": 4.1, "hole_masses_by_direction_mₑ": {"at 9° from the normal to the ab plane": 3.0, "at 9° from a": 5.0, "along b": 5.3}, "hole_density_of_states_mass_mₑ": 8.3, "effective_density_of_valence_states_at_300_K_per_cm3": 6e+20, "valence_top_at": "zone-boundary point k = (0, 1, 0)", "distance_to_the_next_valence_band_eV": 0.0}, "ground_state": {"method": "r²SCAN", "program": "dft", "energy_above_hull_meV_per_atom": 0, "magnetic_order": "none"}, "notes_on_the_results": {"notes": ["HSE06 puts the conduction bottom at Γ, so the electrons' masses may differ from these."], "on_the_method": {"known_error": "We have no test on bands as narrow as its electrons' and holes', whose masses depend strongly on the functional, and whose real carriers often hop as small polarons."}}, "run_times": {"this_property": ["r²SCAN single point with band energies, 5 runs (12 atoms, 36 k-points): from 7 s (bands at 77 k-points) to 12 s (bands at 320 k-points) on 16 vCPUs (AMD EPYC), summing to 51 s.", "r²SCAN single point with band energies (12 atoms, 36 k-points, bands at 1 k-point): 14 s on 4 vCPUs (Intel Xeon).", "BoltzTraP2, band interpolation and Boltzmann transport (12 atoms, 7 bands, 601 irreducible k-points): 9 s on 4 vCPUs (AMD EPYC).", "Together these used 15 vCPU-minutes."]}}